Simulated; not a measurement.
{"series": "Wet etching by water, with 2 further water molecules: Ga(OH)₂(H₂O) bound to an element of group V", "what_changes": "the group that leaves", "about": "These values are gathered from the members' own records, and the series may have further members that aren't given here. A pair of members is compared in the methods that have both. The methods disagree on it if two put it in opposite orders, each by more than any stated margin, and it's otherwise too close to tell if one is within that margin. Signs are counted likewise. A percentage is null where the mean size is within the margin. Agreement between methods doesn't show that they're right.", "quantities": [{"quantity": "the free-energy barrier at 25 °C, in kJ/mol, as the largest rise from the separate reactants, their complex or an intermediate", "methods_and_checks": ["Each cluster is a free molecule, whose name gives the bond that breaks after a dash, or as atoms 1 and 2 of its SMILES, and one step's rate isn't a film's etch rate. The functionals' values are def2-TZVPD single points by PySCF 2.15.1, in SMD water unless another continuum is named, on B3LYP-D4's structures, which a learned potential proposed, and with B3LYP-D4's vibrations. Any CCSD(T) is Psi4 1.11's DLPNO, with MP2's correction to the basis limit and ωB97M-V's solvation. The separate reactants are the cluster alone, and the etchant with its waters, each at 1 mol/L but for water, which is pure. Every method's barrier is along the path whose top is the lowest found by ωB97M-V, though it may start from a minimum beside that path, and every method's highest free energy is on that same path, which needn't be the lowest by the other methods. These calculations missed their check against measurements. ωB97M-V's barriers are 13 kJ/mol (17%) off on average for molecules in water, and order 49 of 53 clearly different pairs rightly, but its differences are about as far off as the measured ones are large. Against films' etch rates it's 27 kJ/mol (30%) off for Si, Ge and their compounds, and 44 (54%) too low for metals' oxides. It orders only 24 of 35 clear pairs of films rightly, and wrongly makes nitride faster than silica in dilute HF, and Ge slower than Si in H₂O₂.", "A metal starts with at most four neighbours here, fewer than it has in many solids, and so may react far more easily than its film. Its levels include its uptake of water, which is taken to be fast, so they aren't like for like with a nonmetal's. It can take up only the case's own few waters, which it shares with any second metal, so it may still have too few."], "members": [{"member": "Ga(OH)₂(H₂O)–PH₂", "note": "Hydrolysis.", "ωB97M-V": 70.5, "PBE0-D3(BJ)": 57.8, "r²SCAN-D4": 53.6, "LC-ωPBE-D3(BJ)": 56.0, "CCSD(T)": 76.2, "ωB97M-V in C-PCM": 73.0}, {"member": "Ga(OH)₂(H₂O)–AsH₂", "note": "Hydrolysis.", "ωB97M-V": 80.6, "PBE0-D3(BJ)": 69.3, "r²SCAN-D4": 66.4, "LC-ωPBE-D3(BJ)": 65.0, "ωB97M-V in C-PCM": 91.6}], "agreement": {"margin": 4.0, "all methods": {"on_each_member's_sign": {"agree": 2, "disagree": 0}, "on_each_pair's_order": {"agree": 1, "disagree": 0}}, "PBE0-D3(BJ) against ωB97M-V": {"on_each_member's_sign": {"agree": 2, "disagree": 0}, "on_each_pair's_order": {"agree": 1, "disagree": 0}, "mean_difference": -12.0, "mean_absolute_difference_as_percent_of_the_mean_size": 15.9, "mean_absolute_difference_in_changes_between_members_as_percent_of_their_mean_size": 13.9}, "r²SCAN-D4 against ωB97M-V": {"on_each_member's_sign": {"agree": 2, "disagree": 0}, "on_each_pair's_order": {"agree": 1, "disagree": 0}, "mean_difference": -15.5, "mean_absolute_difference_as_percent_of_the_mean_size": 20.6, "mean_absolute_difference_in_changes_between_members_as_percent_of_their_mean_size": 26.7}, "LC-ωPBE-D3(BJ) against ωB97M-V": {"on_each_member's_sign": {"agree": 2, "disagree": 0}, "on_each_pair's_order": {"agree": 1, "disagree": 0}, "mean_difference": -15.0, "mean_absolute_difference_as_percent_of_the_mean_size": 19.9, "mean_absolute_difference_in_changes_between_members_as_percent_of_their_mean_size": 10.9}, "ωB97M-V in C-PCM against ωB97M-V": {"on_each_member's_sign": {"agree": 2, "disagree": 0}, "on_each_pair's_order": {"agree": 1, "disagree": 0}, "mean_difference": 6.75, "mean_absolute_difference_as_percent_of_the_mean_size": 8.9, "mean_absolute_difference_in_changes_between_members_as_percent_of_their_mean_size": 84.2}}}, {"quantity": "the path's highest free energy above the separate reactants at 25 °C, in kJ/mol", "methods_and_checks": ["Each cluster is a free molecule, whose name gives the bond that breaks after a dash, or as atoms 1 and 2 of its SMILES, and one step's rate isn't a film's etch rate. The functionals' values are def2-TZVPD single points by PySCF 2.15.1, in SMD water unless another continuum is named, on B3LYP-D4's structures, which a learned potential proposed, and with B3LYP-D4's vibrations. Any CCSD(T) is Psi4 1.11's DLPNO, with MP2's correction to the basis limit and ωB97M-V's solvation. The separate reactants are the cluster alone, and the etchant with its waters, each at 1 mol/L but for water, which is pure. Every method's barrier is along the path whose top is the lowest found by ωB97M-V, though it may start from a minimum beside that path, and every method's highest free energy is on that same path, which needn't be the lowest by the other methods. These calculations missed their check against measurements. ωB97M-V's barriers are 13 kJ/mol (17%) off on average for molecules in water, and order 49 of 53 clearly different pairs rightly, but its differences are about as far off as the measured ones are large. Against films' etch rates it's 27 kJ/mol (30%) off for Si, Ge and their compounds, and 44 (54%) too low for metals' oxides. It orders only 24 of 35 clear pairs of films rightly, and wrongly makes nitride faster than silica in dilute HF, and Ge slower than Si in H₂O₂.", "A metal starts with at most four neighbours here, fewer than it has in many solids, and so may react far more easily than its film. Its levels include its uptake of water, which is taken to be fast, so they aren't like for like with a nonmetal's. It can take up only the case's own few waters, which it shares with any second metal, so it may still have too few."], "members": [{"member": "Ga(OH)₂(H₂O)–PH₂", "ωB97M-V": 69.5, "PBE0-D3(BJ)": 46.4, "r²SCAN-D4": 39.3, "LC-ωPBE-D3(BJ)": 55.0, "CCSD(T)": 76.2, "ωB97M-V in C-PCM": 59.5}, {"member": "Ga(OH)₂(H₂O)–AsH₂", "ωB97M-V": 80.6, "PBE0-D3(BJ)": 60.2, "r²SCAN-D4": 54.5, "LC-ωPBE-D3(BJ)": 65.0, "ωB97M-V in C-PCM": 80.3}], "agreement": {"margin": 4.0, "all methods": {"on_each_member's_sign": {"agree": 2, "disagree": 0}, "on_each_pair's_order": {"agree": 1, "disagree": 0}}, "PBE0-D3(BJ) against ωB97M-V": {"on_each_member's_sign": {"agree": 2, "disagree": 0}, "on_each_pair's_order": {"agree": 1, "disagree": 0}, "mean_difference": -21.7, "mean_absolute_difference_as_percent_of_the_mean_size": 29.0, "mean_absolute_difference_in_changes_between_members_as_percent_of_their_mean_size": 24.3}, "r²SCAN-D4 against ωB97M-V": {"on_each_member's_sign": {"agree": 2, "disagree": 0}, "on_each_pair's_order": {"agree": 1, "disagree": 0}, "mean_difference": -28.1, "mean_absolute_difference_as_percent_of_the_mean_size": 37.5, "mean_absolute_difference_in_changes_between_members_as_percent_of_their_mean_size": 36.9}, "LC-ωPBE-D3(BJ) against ωB97M-V": {"on_each_member's_sign": {"agree": 2, "disagree": 0}, "on_each_pair's_order": {"agree": 1, "disagree": 0}, "mean_difference": -15.0, "mean_absolute_difference_as_percent_of_the_mean_size": 20.1, "mean_absolute_difference_in_changes_between_members_as_percent_of_their_mean_size": 9.9}, "ωB97M-V in C-PCM against ωB97M-V": {"on_each_member's_sign": {"agree": 2, "disagree": 0}, "on_each_pair's_order": {"agree": 1, "disagree": 0}, "mean_difference": -5.15, "mean_absolute_difference_as_percent_of_the_mean_size": 6.9, "mean_absolute_difference_in_changes_between_members_as_percent_of_their_mean_size": 87.4}}}, {"quantity": "the free energy of the whole reaction with the neutral reagent, between separate molecules with no explicit water at 25 °C, in kJ/mol", "methods_and_checks": ["Each cluster is a free molecule, whose name gives the bond that breaks after a dash, or as atoms 1 and 2 of its SMILES, and one step's rate isn't a film's etch rate. The functionals' values are def2-TZVPD single points by PySCF 2.15.1, in SMD water unless another continuum is named, on B3LYP-D4's structures, which a learned potential proposed, and with B3LYP-D4's vibrations. Any CCSD(T) is Psi4 1.11's DLPNO, with MP2's correction to the basis limit and ωB97M-V's solvation. The separate reactants are the cluster alone, and the etchant with its waters, each at 1 mol/L but for water, which is pure.", "Against eight measured equilibria, ωB97M-V's net reactions are 28 kJ/mol (109%) too favourable for the four in which HF replaces a borate's OH, and 6 (47%) off on average for the rest."], "members": [{"member": "Ga(OH)₂(H₂O)–PH₂", "ωB97M-V": -19.5, "PBE0-D3(BJ)": -9.1, "r²SCAN-D4": -17.5, "LC-ωPBE-D3(BJ)": -17.4, "CCSD(T)": -17.9, "ωB97M-V in C-PCM": -21.0}, {"member": "Ga(OH)₂(H₂O)–AsH₂", "ωB97M-V": -3.9, "PBE0-D3(BJ)": 5.7, "r²SCAN-D4": -3.4, "LC-ωPBE-D3(BJ)": -3.9, "CCSD(T)": -2.5, "ωB97M-V in C-PCM": -4.3}], "agreement": {"margin": 4.0, "all methods": {"on_each_member's_sign": {"agree": 1, "disagree": 1}, "on_each_pair's_order": {"agree": 1, "disagree": 0}}, "PBE0-D3(BJ) against ωB97M-V": {"on_each_member's_sign": {"agree": 1, "disagree": 0, "too_close_to_tell": 1}, "on_each_pair's_order": {"agree": 1, "disagree": 0}, "mean_difference": 10.0, "mean_absolute_difference_as_percent_of_the_mean_size": 85.5, "mean_absolute_difference_in_changes_between_members_as_percent_of_their_mean_size": 5.1}, "r²SCAN-D4 against ωB97M-V": {"on_each_member's_sign": {"agree": 1, "disagree": 0, "too_close_to_tell": 1}, "on_each_pair's_order": {"agree": 1, "disagree": 0}, "mean_difference": 1.25, "mean_absolute_difference_as_percent_of_the_mean_size": 10.7, "mean_absolute_difference_in_changes_between_members_as_percent_of_their_mean_size": 9.6}, "LC-ωPBE-D3(BJ) against ωB97M-V": {"on_each_member's_sign": {"agree": 1, "disagree": 0, "too_close_to_tell": 1}, "on_each_pair's_order": {"agree": 1, "disagree": 0}, "mean_difference": 1.05, "mean_absolute_difference_as_percent_of_the_mean_size": 9.0, "mean_absolute_difference_in_changes_between_members_as_percent_of_their_mean_size": 13.5}, "CCSD(T) against ωB97M-V": {"on_each_member's_sign": {"agree": 1, "disagree": 0, "too_close_to_tell": 1}, "on_each_pair's_order": {"agree": 1, "disagree": 0}, "mean_difference": 1.5, "mean_absolute_difference_as_percent_of_the_mean_size": 12.8, "mean_absolute_difference_in_changes_between_members_as_percent_of_their_mean_size": 1.3}, "ωB97M-V in C-PCM against ωB97M-V": {"on_each_member's_sign": {"agree": 1, "disagree": 0, "too_close_to_tell": 1}, "on_each_pair's_order": {"agree": 1, "disagree": 0}, "mean_difference": -0.95, "mean_absolute_difference_as_percent_of_the_mean_size": 8.1, "mean_absolute_difference_in_changes_between_members_as_percent_of_their_mean_size": 7.1}}}]}